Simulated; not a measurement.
{"formula": "CaAu4Ga2Al", "space_group": "R-3m", "property": "optical response and colour of a metal", "method": {"name": "r²SCAN", "program": "dft", "known_error": "In our tests on 21 metals, its reflectance near 633 nm missed the measured one by 4 percentage points in the median, but by 19 to 28 in copper, TiN and AuAl₂, and in an earlier test by 38 in VN."}, "notes": ["The spectrum is that of independent particles, without local fields or spin–orbit coupling. The free electrons' damping isn't calculated, but taken as 0.1 eV. The transitions between bands are smeared by 0.1 eV, and their lifetimes, which would smooth peaks and dips, are left out.", "A reflectance is a flat surface's at normal incidence, and the colour is that of its mirror reflection in daylight. They and ε are means over polarisations. The film is free-standing and has that mean ε, and the sunlight is AM1.5G. The sphere is far smaller than the wavelength, and a value for a range is a mean over photon energy.", "r²SCAN puts the filled d bands of Au too high, so any transitions from them begin too low, in a true metal by some tenths of an eV.", "The lowest plasmon is taken as the first energy at which ε₁ rises through zero with an ε₂ under 2, or under 5 if that zero is sharp. The strongest peak of energy loss can lie far higher. Over 8 eV ε₁ often grazes zero, so the plasmon can be many eV wide, and another zero could have counted. Its energy hasn't been tested against measurement."], "values": {"unscreened_plasma_energy_of_free_electrons_eV": 6.0, "least_unscreened_plasma_energy_over_polarisations_eV": 3.33, "polarisation_of_plasmon_and_onset": "across c", "lowest_plasmon_eV": 11.62, "interband_onset_eV": null, "reflectance_percent": {"450 nm": 67, "550 nm": 69, "633 nm": 67, "650 nm": 68}, "permittivity_at_633_nm": {"ε1": -8.7, "ε2": 23}, "interband_ε2": {"0.5 eV": 79, "0.75 eV": 74, "1 eV": 51, "1.25 eV": 28, "1.5 eV": 22, "2 eV": 23, "3 eV": 9.3, "5 eV": 3.9}, "plasmonic_quality_−ε1/ε2_at_633_nm": 0.37, "colour_CIELAB": {"L*": 86, "a*": -2, "b*": 1, "C*": 2}, "sunlight_absorbed_by_an_opaque_piece_percent": 27, "daylight_through_a_10_nm_film_percent": 19, "width_of_hyperbolic_range_eV": 0.0, "absorption_of_a_small_sphere_in_water_um2_per_um3": {"400 to 700 nm": 14, "700 to 1350 nm": 2.9}, "mean_interband_ε2_from_800_to_2500_nm": 50}, "structure": {"cell": {"a": 4.418, "c": 27.247}, "sites": [["Ca", "3a", 0, 0, 0], ["Au", "6c", 0, 0, 0.1389], ["Au", "6c", 0, 0, 0.4036], ["Ga", "6c", 0, 0, 0.2576], ["Al", "3b", 0, 0, 0.5]], "relaxed_in": "r²SCAN", "starting_structure": "a calculated one from the Alexandria database"}, "ground_state": {"method": "r²SCAN", "program": "dft", "energy_above_hull_meV_per_atom": 85, "magnetic_order": "none"}, "notes_on_the_results": {"notes": ["The free electrons' plasma energy is 6.00 eV (7.0 across c and 3.3 along c). The plasmon is given for light polarised across c, where the crystal conducts best. With the transitions between bands, the lowest plasmon lies at 11.62 eV, where that polarisation's ε₁ rises through zero and ε₂, with the free electrons' part, is 1.4.", "Up to 8 eV, the mean ε₂ of the transitions between bands has a local peak of 79 at 0.5 eV. For light polarised across c, the ε₂ of the transitions between bands is already over 1 at 0.3 eV, the lowest energy that is looked at, so no onset is given. A clear window, in which it stays under 1 just above the plasmon, is looked for only where the plasmon lies under 5 eV.", "At 633 nm, depending on the polarisation, it reflects 69% across c and 65% along c, a contrast of 4 points.", "Between 0.5 and 5 eV, a small sphere of it in water absorbs with its most prominent peak at 4.36 eV, where its cross-section for each volume is 120 μm² per μm³ and ε is −3.0 + 3.8i for the polarisation that absorbs most. The sphere's plasmon needs ε₁ near −3.5 and a small ε₂.", "From 7.04 eV to 8 eV, the highest that is looked at, ε₁ is negative for one polarisation and positive for another, and that is the widest of several such stretches. But to count as hyperbolic it has to be larger in size than ε₂ in both, and no such range is 0.05 eV wide. Within that stretch it comes nearest at 7.60 eV, where ε is −0.88 + 3.3i across c and 0.62 + 3.2i along c."]}, "run_times": {"this_property": ["r²SCAN single point with independent-particle optics (8 atoms, 400 k-points, 109 bands, k·p interpolation between the k-points): 85 s on 4 vCPUs (AMD EPYC)."]}}